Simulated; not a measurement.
{"formula": "Ca2MnRh3Ge4", "space_group": "P-4m2", "property": "magnetic ground state among collinear orders", "method": {"name": "r²SCAN", "program": "dft", "known_error": "On metals of V to Ni other than oxides and halides in our tests, it told rightly whether a magnet has a net moment or is an antiferromagnet in 82 of 96, made strong magnets' net moments 14% too large on average, and gave moments to 13 of 22 that have no magnetic order. Its competing phases and elements may have used any of our builds. Put on one zero, their energies agreed within 0.13 meV per atom in nine of ten, but about one magnetic run in fifty ended in another state."}, "notes": ["The moments are spins alone, and a site's is that within a sphere whose radius is about 0.4 of its atom's shortest bond.", "A label such as Rh2 counts that element's sites, in the structure's order.", "Plain r²SCAN's moments in the antiferromagnetic metals that we tested were about right where the measured ones are large, but 1 to 2 μB too high where those are about 2 μB or less. Plain r²SCAN also gives moments, small or large, to many metals that have no magnetic order."], "caution": "Some of these results are doubtful; see the notes after them.", "values": {"magnetic_order": "antiferromagnetic", "kind_of_order_is_decided_in_this_method": true, "net_moment_μB_per_formula_unit": 0.0, "site_moments_μB": {"Mn": [3.59, -3.59], "Rh2": [0.05, -0.05, 0.0], "Ge3": [0.09, -0.09, 0.0]}, "list_of_orders": [{"order": "spins opposed in none of the Mn–Mn pairs at 4.15 Å and half at 10.49 Å", "energy_meV_per_magnetic_atom": -5.0}, {"order": "spins opposed in none of the Mn–Mn pairs at 4.15 Å and all at 10.49 Å", "energy_meV_per_magnetic_atom": -2.2}, {"order": "parallel spins", "energy_meV_per_magnetic_atom": 0}, {"order": "spins opposed in 1/4 of the Mn–Mn pairs at 4.15 Å and all at 10.49 Å", "energy_meV_per_magnetic_atom": 2.6}, {"order": "the ground state's order (spins opposed in half of the Mn–Mn pairs at 4.15 Å and none at 10.49 Å)", "energy_meV_per_magnetic_atom": 2.9}, {"order": "spins opposed in all of the Mn–Mn pairs at 4.15 Å and all at 10.49 Å", "energy_meV_per_magnetic_atom": 193}]}, "structure": {"cell": {"a": 4.152, "c": 10.479}, "sites": [["Ca", "2g", 0, 0.5, 0.2524], ["Mn", "1a", 0, 0, 0], ["Rh", "1b", 0.5, 0.5, 0], ["Rh", "2g", 0, 0.5, 0.6261], ["Ge", "1c", 0.5, 0.5, 0.5], ["Ge", "1d", 0, 0, 0.5], ["Ge", "2g", 0, 0.5, 0.8632]], "relaxed_in": "r²SCAN", "starting_structure": "a calculated one from the Alexandria database"}, "ground_state": {"method": "r²SCAN", "program": "dft", "energy_above_hull_meV_per_atom": 117}, "notes_on_the_results": {"notes": ["By their coarse meshes of k-points, the list's energies can be several meV off.", "Spins are opposed in half of the Mn–Mn pairs at 4.15 Å and in all at 5.87 Å. The spins form alternating (100) layers, 4.2 Å apart.", "This is the lowest state found from eight collinear starts. The list's distances and energies, per Mn, are from rougher runs with fewer k-points, on the structure relaxed from parallel spins. With the two compared states relaxed and with the full k-points, this state lies 4.9 meV per Mn below parallel spins. The order that is lowest in the list ends 4.7 meV per Mn above this one. The list leaves out further states, from +15.8 up.", "In its magnetic order, a distortion shifts atoms by up to 0.02 Å, which is averaged out in the structure that is given."]}}